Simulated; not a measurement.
{"formula": "CuMg14VO16", "space_group": "Pmmm", "property": "magnetocrystalline anisotropy and orbital moments", "method": {"name": "r²SCAN with spin–orbit coupling, by second variation with a local stand-in for r²SCAN's exchange–correlation kernel in the spins' response", "program": "dft", "known_error": "On 20 ferromagnetic metals in our tests, given their measured structures and orders, it had the measured easy direction for 15 and the anisotropy constant within a factor of two for 10, but another order can reverse its sign."}, "notes": ["These values belong to the calculated collinear order, which may well not be the real one, and another order would have others.", "The finest k-mesh has 1,800 points, with 166 empty bands and a smearing of 0.1 eV.", "An element's sites are numbered as they come in the structure.", "The remaining notes are on the crystal's structure and ground state.", "r²SCAN binds monovalent Cu in oxides too weakly against divalent Cu and the metal, by about 0.1 eV for each Cu atom in our test against measurement. So it makes Cu₂O unstable against CuO and Cu, though the real one is stable.", "r²SCAN+U can choose the wrong magnetic order, or give one to a crystal that really has none.", "With a U, an order of the d orbitals can distort a crystal far more than it really does."], "caution": "The crystal's structure or ground state is in some doubt; see the notes after the results.", "structure": {"cell": {"a": 4.184, "b": 8.449, "c": 8.48}, "sites": [["Cu", "1a", 0, 0, 0], ["Mg", "1c", 0, 0, 0.5], ["Mg", "1e", 0, 0.5, 0], ["Mg", "2o", 0.5, 0.248, 0], ["Mg", "2p", 0.5, 0.246, 0.5], ["Mg", "2s", 0.5, 0, 0.2481], ["Mg", "2t", 0.5, 0.5, 0.2461], ["Mg", "4u", 0, 0.2467, 0.2463], ["V", "1g", 0, 0.5, 0.5], ["O", "1b", 0.5, 0, 0], ["O", "1d", 0.5, 0, 0.5], ["O", "1f", 0.5, 0.5, 0], ["O", "1h", 0.5, 0.5, 0.5], ["O", "2m", 0, 0.2589, 0], ["O", "2n", 0, 0.2531, 0.5], ["O", "2q", 0, 0, 0.2612], ["O", "2r", 0, 0.5, 0.2504], ["O", "4v", 0.5, 0.2503, 0.2506]], "relaxed_in": "r²SCAN+U (U = 1 eV on V)", "starting_structure": "a calculated one from the Materials Project"}, "values": {"anisotropy_constant_MJ_per_m3": null}, "ground_state": {"method": "r²SCAN+U", "program": "dft", "energy_above_hull_meV_per_atom": 61, "magnetic_order": "ferrimagnetic", "kind_of_order_is_decided_in_this_method": false}, "notes_on_the_results": {"notes": ["None of the figures below is given as a value, since it is an oxide or a halide that comes out as a metal, which is often false and then spoils the anisotropy.", "Spin–orbit coupling is added to the collinear state by second variation. In r²SCAN the spin moments within atomic spheres are Cu −0.38, V 1.89, O1 −0.08 μB. This calculation leaves out the U, so its moments and gap differ from the ground state's. The net spin moment gives μ₀M = 0.08 T. The magnetic atoms are taken to be those of Cu and V.", "The easiest direction comes out as a. Spins along b cost 0.178 meV per magnetic atom more, and along c, the hardest, 0.257. The barrier between the first two is K = 0.190 MJ/m³, to within about 0.012 from the k-points and their smearing.", "Orbital moments within atomic spheres, in second variation, with the spins along a and then along b, and positive where parallel to the atom's spin: Cu 0.003 and 0.053; V −0.046 and −0.039; O1 0.000 and −0.003 μB.", "In the calculated order, spins are parallel out to 4.18 Å, and opposed in all of the Cu–V pairs at 5.99 Å and in all at 7.30 Å. The real crystal's pattern can be another.", "The remaining notes are on the crystal's structure and ground state.", "The crystal's structure is within 0.1 Å of space group P4/mmm.", "The crystal's relaxation began in space group P4/mmm with 32 atoms in the primitive cell, and didn't keep that symmetry.", "The magnetic order is undecided, since the lowest states are too close to rank with confidence.", "The ground state's Fermi level lies about 0.6 eV below a gap of about 1.8 eV, with 1 hole between them for every 32 atoms.", "The crystal comes out as a metal with its U, which suits insulators: a U favours moments, and an order of charges or orbitals that would open a gap can be missed."]}, "run_times": {"this_property": ["r²SCAN single point with force-theorem magnetic anisotropy, 2 runs (32 atoms, 225 k-points, spin-polarised): 2.3 min and 18 min (1,800-point k-mesh for the non-self-consistent bands) on 16 vCPUs (Intel Xeon).", "pymatgen, Ewald sums of magnetic dipoles: 1 s on 4 vCPUs (AMD EPYC).", "Together these used 5.5 vCPU-hours."]}}